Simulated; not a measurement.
{"formula": "Ba2Pd6AuGe", "space_group": "C2/m", "property": "Bader charges", "method": {"name": "r²SCAN, with Bader's analysis of the density", "program": "our DFT code", "known_error": "In our tests on over 100 crystals, our DFT code's and VASP's mean charges of an element differed by 0.01 e in the median, and by about 0.3 e at most, in perchlorates, where our DFT code's match a calculation with all the electrons."}, "notes": ["Sites are numbered by element in the order of the structure's list, and are given only where an element's atoms differ by 0.05 e or more.", "A Bader charge is not an oxidation state: in a salt it's usually smaller, and in an alloy it also counts how the atoms share the space.", "Our own script averages the atoms' charges, and gives any maximum of the density on a bond between two like atoms of a non-metal or metalloid to those atoms.", "Electrons between the atoms, as in an electride, count as an atom's unless the density has a maximum there.", "The values leave out spin–orbit coupling."], "structure": {"cell": {"a": 12.164, "b": 5.55, "c": 8.686, "beta": 130.93}, "sites": [["Ba", "4i", 0.2649, 0, 0.8074], ["Pd", "4i", 0.2519, 0, 0.4012], ["Pd", "8j", 0.0144, 0.2461, 0.284], ["Au", "2a", 0, 0, 0], ["Ge", "2d", 0, 0.5, 0.5]], "relaxed_in": "r²SCAN", "starting_structure": "a calculated one from the Alexandria database"}, "values": {"mean_charges_e": {"Ba": 1.33, "Pd": -0.4, "Au": -0.57, "Ge": 0.31}, "charges_of_unlike_sites_e": {"Pd1": -0.32, "Pd2": -0.44}, "mean_basin_volumes_Å3": {"Ba": 26.2, "Pd": 21.2, "Au": 25.2, "Ge": 16.6}}, "ground_state": {"method": "r²SCAN", "program": "our DFT code", "energy_above_hull_meV_per_atom": 28, "magnetic_order": "none"}, "run_times": {"this_property": ["Our DFT code, r²SCAN single point with Bader charges (10 atoms, 384 k-points): 20 s on 16 vCPUs (AMD EPYC)."]}}